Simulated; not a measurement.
{"formula": "TlNiPaS3", "space_group": "Cmcm", "property": "band gap", "method": {"name": "HSE06, without phonons or spin–orbit coupling, but for the values that name the coupling", "program": "dft", "known_error": "In our three tests on gaps that end in an empty f level, HSE06 without spin–orbit coupling lay 0 to 1.1 eV above the measured optical gap."}, "notes": ["HSE06's band edges were sought on its k-mesh, at points where the ground state's bands lie at or near their edges, and where its own levels pointed to a narrower gap. So a place that symmetry doesn't fix is usually taken from those bands, and is only rough.", "The change that spin–orbit coupling makes to the gap is from HSE06 made self-consistent with it.", "Coordinates of k are in the reciprocal axes of the conventional cell.", "The remaining notes are on the crystal's structure and ground state.", "Few compounds of Pa have been made, so a missing competing phase is likelier than usual."], "values": {"band_gap_eV": 1.41, "gap_type": "indirect", "valence_top_at": "Γ", "conduction_bottom_at": "near k = (0.41, 0.67, 0)", "least_direct_gap_eV": 1.51, "least_direct_gap_at": "Γ", "band_gap_with_spin_orbit_eV": 1.17, "least_direct_gap_with_spin_orbit_eV": 1.37}, "structure": {"cell": {"a": 3.88, "b": 14.194, "c": 10.068}, "sites": [["Tl", "4c", 0, 0.2563, 0.25], ["Ni", "4c", 0, 0.5296, 0.25], ["Pa", "4a", 0, 0, 0], ["S", "4c", 0, 0.9415, 0.25], ["S", "8f", 0, 0.378, 0.5679]], "relaxed_in": "r²SCAN", "starting_structure": "a calculated one from the Alexandria database"}, "ground_state": {"method": "r²SCAN", "program": "dft", "energy_above_hull_meV_per_atom": 0, "band_gap_eV": 0.59, "band_gap_with_spin_orbit_eV": 0.41, "magnetic_order": "none"}, "notes_on_the_results": {"notes": ["The coupling changes the ground state's gap by at most a third, and on average narrows its direct gaps by under a third of the least one, so the bands are taken not to be inverted by it."]}, "run_times": {"this_property": ["HSE06 single point with band energies, 3 runs (12 atoms): from 84 s (48 k-points, bands at 2 k-points) to 4.9 min (81 k-points, bands at 7 k-points) on 16 vCPUs (Intel Xeon), summing to 10 min.", "HSE06+SOC single point with band energies (12 atoms, 48 k-points, bands at 2 k-points): 7.8 min on 32 vCPUs (Intel Xeon).", "Together these used 6.9 vCPU-hours."]}}